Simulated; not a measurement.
{"formula": "Ba3Si5", "space_group": "Cmcm", "property": "Bader charges", "method": {"name": "r²SCAN, with Bader's analysis of the density", "program": "our DFT code", "known_error": "In our tests on over 100 crystals, our DFT code's and VASP's mean charges of an element differed by 0.01 e in the median, and by about 0.3 e at most, in perchlorates, where our DFT code's match a calculation with all the electrons."}, "notes": ["Sites are numbered by element in the order of the structure's list, and are given only where an element's atoms differ by 0.05 e or more.", "A Bader charge is not an oxidation state: in a salt it's usually smaller, and in an alloy it also counts how the atoms share the space.", "Our own script averages the atoms' charges, and gives any maximum of the density on a bond between two like atoms of a non-metal or metalloid to those atoms.", "Electrons between the atoms, as in an electride, count as an atom's unless the density has a maximum there."], "structure": {"cell": {"a": 10.197, "b": 8.612, "c": 10.22}, "sites": [["Ba", "4c", 0, 0.1592, 0.25], ["Ba", "8e", 0.2881, 0, 0], ["Si", "4c", 0, 0.5832, 0.25], ["Si", "8f", 0, 0.2077, 0.5816], ["Si", "8g", 0.1711, 0.7838, 0.25]], "relaxed_in": "r²SCAN", "starting_structure": "a calculated one, made by putting other elements into a structure from the Materials Project or the Crystallography Open Database and relaxing it with the learned potential PET-OMat"}, "values": {"mean_charges_e": {"Ba": 1.21, "Si": -0.72}, "charges_of_unlike_sites_e": {"Si1": -0.58, "Si2": -0.74, "Si3": -0.78}, "mean_basin_volumes_Å3": {"Ba": 28.6, "Si": 27.7}}, "ground_state": {"method": "r²SCAN", "program": "our DFT code", "energy_above_hull_meV_per_atom": 2, "magnetic_order": "none"}, "run_times": {"this_property": ["Our DFT code, r²SCAN single point with Bader charges (16 atoms, 192 k-points): 11 s on 16 vCPUs (AMD EPYC)."]}}